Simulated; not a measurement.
{"material": "amorphous Si₇₄N₂₆ at 2.586 g/cm³", "nominal_atomic_percent": {"N": 26.0, "Si": 74.0}, "how_its_cells_were_made": "Learned potentials (NEPs) cooled 6 melts of about 100 atoms (starting temperature 2700 to 3300 K) at 4.7 to 23 K/ps, at the stated density. Of several coolings of each, the amorphous one of lowest energy was annealed by the learned potential PET-MAD. The amorphous ones were 6 from NEP89. VASP, in r²SCAN+rVV10 without spin, then relaxed each glass's atoms at 0 K. Springs hindered gas molecules from forming while it was hot. The density is an input. So fast a quench leaves far more dangling bonds than a real film has, and the composition may really crystallise or unmix.", "cell": "Number 2 of 6. One cell's values scatter about the glass's.", "atoms_in_the_cell": {"N": 26, "Si": 74}, "structure": {"method": "A learned potential's quench, last relaxed in r²SCAN+rVV10 by our DFT code.", "cubic_cell_side_angstrom": 11.618, "positions_angstrom": {"N": [[3.2, 3.12, 9.62], [7.61, 2.1, 7.68], [4.53, 5.52, 10.99], [7.84, 1.96, 2.16], [9.09, 5.49, 1.91], [5.92, 3.62, 9.36], [7.38, 5.09, 4.19], [7.34, 1.42, 11.05], [7.72, 2.34, 4.9], [5.86, 3.77, 6.38], [5.63, 3.23, 3.35], [8.55, 3.65, 9.96], [4.89, 1.53, 8.02], [6.57, 0.01, 6.18], [9.78, 3.67, 3.65], [4.08, 5.39, 8.14], [7.03, 6.7, 0.21], [6.55, 3.9, 0.51], [4.73, 1.09, 10.84], [6.14, 10.94, 9.02], [9.94, 6.42, 4.48], [4.16, 10.65, 7.09], [5.3, 5.74, 2.24], [9.94, 0.9, 3.85], [7.52, 7.53, 2.84], [2.69, 0.16, 9.22]], "Si": [[8.59, 10.41, 1.42], [6.3, 2.7, 1.83], [9.2, 6.95, 7.56], [0.02, 4.85, 9.14], [4.1, 8.53, 9.33], [1.41, 2.32, 3.31], [4.43, 1.67, 0.85], [7.83, 9.2, 3.42], [6.41, 10.13, 5.21], [1.32, 2.32, 6.91], [3.47, 6.95, 10.97], [1.59, 7.12, 2.3], [0.12, 4.17, 6.11], [2.72, 3.31, 1.6], [2.02, 6.47, 4.43], [6.19, 0.13, 10.6], [4.76, 5.1, 6.55], [8.82, 2.22, 3.58], [5.49, 11.61, 7.56], [11.52, 6.29, 5.3], [9.01, 5.22, 3.63], [2.28, 10.38, 0.81], [2.97, 10.31, 8.29], [10.26, 4.55, 0.99], [8.49, 1.11, 0.75], [9.68, 4.9, 10.45], [5.55, 7.06, 5.59], [6.3, 9.14, 8.91], [3.33, 7.79, 5.79], [6.58, 9.9, 0.37], [10.07, 8.62, 0.94], [1.48, 11.36, 10.47], [6.05, 2.8, 7.83], [4.39, 4.44, 9.59], [0.97, 10.66, 2.74], [9.29, 7.14, 9.85], [9.21, 10.5, 9.0], [2.82, 2.11, 5.18], [9.81, 0.21, 5.48], [5.18, 9.46, 2.23], [3.29, 8.27, 1.24], [11.04, 8.22, 6.6], [9.88, 8.21, 4.42], [7.32, 8.07, 10.71], [11.51, 3.98, 3.76], [11.28, 8.04, 10.57], [6.6, 3.62, 4.76], [3.21, 4.51, 4.93], [7.85, 1.21, 6.19], [9.95, 4.69, 7.37], [1.5, 3.06, 9.16], [4.03, 10.01, 5.48], [11.57, 0.46, 6.96], [3.84, 1.49, 9.42], [2.85, 11.55, 4.14], [0.84, 4.96, 1.74], [7.05, 3.16, 10.65], [9.2, 9.76, 6.59], [11.27, 0.93, 2.67], [5.84, 5.5, 0.57], [11.49, 8.64, 2.81], [3.12, 6.93, 8.02], [1.4, 6.64, 9.73], [11.49, 9.98, 9.44], [0.87, 9.9, 7.35], [7.22, 8.3, 6.86], [4.37, 4.39, 2.95], [8.34, 6.96, 1.39], [10.29, 0.99, 8.84], [8.97, 2.86, 8.46], [10.54, 2.16, 0.76], [6.38, 6.39, 3.51], [3.92, 11.44, 2.08], [0.19, 1.64, 10.5]]}}, "density": {"method": "It's an input.", "g_per_cm3": 2.59}, "pressure": {"method": "The static pressure at that density, in r²SCAN+rVV10 by our DFT code.", "known_error": "It was within 1.5 GPa of VASP's in 19 films. It depends on the quench, and isn't a prediction of a deposited film's stress.", "gpa": 0.1}, "thermal_conductivity": {"method": "Calculated by the harmonic theory of Allen and Feldman, in r²SCAN+rVV10 without spin, by our plane-wave PAW DFT code. That relaxed the cell's atoms again at its volume, to 0.003 eV/Å, and found its force constants by perturbation theory, at 500 eV and the k-point (¼, ¼, ¼). They were interpolated to 4×4×4 wavevectors. The long-ranged forces of the Born charges are left out in this cell, where the filled and empty levels at that k-point, which may be a defect's, lie within 0.5 eV, and the levels there are smeared by 0.05 eV. A mode's diffusivity sums its couplings to the others by the heat flux, and we gave that sum's delta function a Gaussian's standard deviation of 1.3 meV, which is four spacings of the lower half of the modes. The modes have Bose–Einstein statistics, and the structure is frozen at every temperature. Anharmonicity, the long free paths of sound waves, any electrons' heat and a film's interfaces are left out.", "known_error": "It failed its check, and can read far too low. For 17 films of silicon nitride, silicon and carbon at room temperature, it gave a median 0.7 of the measured value, and 0.4 to 1.0 for eight in ten. It told them apart no better than one constant does. Hydrogenated silicon came out at a third of the measured value, and a bulk diamond-like carbon at under a tenth. Three carbon films read 0.8 to 1.5 at room temperature, and 0.4 to 0.9 at 100 K.", "cautions": ["Some of these results are doubtful; see the notes after them."], "at_300_k_w_per_m_k": 0.835, "along_x_y_and_z_at_300_k_w_per_m_k": [0.796, 0.889, 0.819], "by_temperature_w_per_m_k": {"100 K": 0.437, "150 K": 0.611, "200 K": 0.721, "250 K": 0.79, "300 K": 0.835, "400 K": 0.887, "500 K": 0.915, "600 K": 0.931}, "notes_on_the_results": {"cautions": ["In this cell, some interpolated modes away from Γ are imaginary, and are left out.", "In this cell, halving or doubling the Gaussian changes the value at 300 K by 11%.", "In this cell, halving or doubling the Gaussian changes the value at 100 K by 21%."]}}, "run_times": ["r²SCAN+rVV10 relaxation, perturbation theory and Allen–Feldman sums in our DFT code (100 atoms): 601 s on 16 vCPUs (AMD EPYC)."]}